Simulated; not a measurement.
{"formula": "AgCuGa2Se4", "space_group": "I-4", "property": "point defect", "of": {"defect": "Mg on Cu's site"}, "method": {"name": "HSE06 supercell at one k-point, with the atoms held where r²SCAN left them after a search in PBEsol, and corrected for its size", "program": "VASP 6.6.1, with our DFT code for the band gap and the permittivities, and pydefect 0.10.1 for the correction"}, "notes": ["Charges from +1 to −1 were calculated, in a supercell of 48 atoms whose images lie 10.7 Å apart. There, at one mean-value k-point, away from Γ, VASP relaxed ten defect structures with PBEsol, and then, with r²SCAN, the best at each charge that the defect held. A relaxation stops, often at its first step in the second functional, once it is predicted to gain under 4 meV more in the first or 8 meV in the second, and that gain is counted. One that runs out of steps may have up to 50 meV left. The size correction (after Kumagai and Oba) uses a static permittivity of 11.4 to 11.9 by axis.", "Only the nearest neighbours are listed, so longer bonds may be left out.", "A shallow level's depth isn't the hybrid's own, since the model takes its mass and permittivity from the study in r²SCAN.", "The remaining notes are on the crystal's structure and ground state.", "r²SCAN puts Cu's and Ag's filled d levels too high, so such a compound's gap is typically 0.6 to 1.1 eV too narrow, and can close."], "caution": "Some of these results are doubtful; see the notes after them.", "values": {"host_band_gap_eV": 1.31, "stable_charges": [1, 0], "transition_levels": [{"charges": "+1/0", "above_valence_band_eV": 1.3, "below_conduction_band_eV": 0.01, "kind": "shallow donor"}]}, "structure": {"cell": {"a": 5.785, "c": 11.144}, "sites": [["Ag", "2a", 0, 0, 0], ["Cu", "2c", 0, 0.5, 0.25], ["Ga", "2b", 0, 0, 0.5], ["Ga", "2d", 0, 0.5, 0.75], ["Se", "8g", 0.2352, 0.2361, 0.3682]], "relaxed_in": "r²SCAN", "starting_structure": "a calculated one from the Materials Project"}, "ground_state": {"method": "r²SCAN", "program": "our DFT code", "energy_above_hull_meV_per_atom": 11, "magnetic_order": "none"}, "notes_on_the_results": {"notes": ["VASP then ran HSE06 on two of the defect's structures and on the perfect cell, with the atoms held. Those are the states that were stable in r²SCAN or might become so, and the hybrid hasn't tested any other charge. The valence-band top is the perfect cell's highest level, moved by r²SCAN's step from its k-point to the true top, and the gap of 1.3 eV is HSE06's by our DFT code.", "As the Fermi level rises through the gap, the defect's charge goes from +1 to 0. (+1/0) is shallow: no deeper state of its electron was found, and a hydrogen-like model with a calculated band mass of 0.11 free-electron masses binds it by roughly 0.011 eV. No negative state was found to be stable in the gap.", "Counting from the valence-band top, the study from r²SCAN's energies, in the same gap, has (+1/0) shallow, about 0.011 eV from the conduction-band bottom by a hydrogen-like model.", "At a charge of +1, it has 4 Se at 2.56 Å, where Cu had 4 Se at 2.43 Å.", "In HSE06 some of the charge is in a band at a charge of 0, so that state is left out.", "At a charge of −1 the extra electrons spread widely from each of the search's usual starting structures that settled in PBEsol, whose conduction band lies too low. So four distorted starting structures were relaxed again at a k-point where that band lies 0.44 eV higher. The lowest structure that kept those electrons localised gave no such state back at the usual k-point, with its atoms held. A DX centre isn't ruled out.", "These further numbers aren't settled. A state at a charge of 0 isn't counted, since some of the charge is in a band. If it is counted, then by HSE06's own states, at +1 and 0, (+1/0) lies 0.78 eV inside the conduction band. The energy of so spread an electron depends on the cell. At its one k-point, the perfect crystal's lowest empty level lies 1.04 eV above the conduction-band bottom, and the electron gains up to 0.12 eV by exchange with itself."], "on_the_method": {"known_error": "Twenty donors' levels were 0.13 eV from measured ones on average, but the eight deeper than 0.1 eV were 0.3 off and the worst 1.2."}}, "run_times": {"this_property": ["Our DFT code, r²SCAN single point (8 atoms, 4×4×4 k-mesh): 13 s on 4 vCPUs (Intel Xeon).", "Our DFT code, HSE06 single point with band energies (8 atoms, 75 k-points, bands at 1 k-point): 63 s on 16 vCPUs (Intel Xeon).", "Our DFT code, r²SCAN single point with band energies (8 atoms, 5×5×5 k-mesh, bands at 4 k-points): 13 s on 4 vCPUs (Intel Xeon).", "Our DFT code, r²SCAN DFPT Γ-point phonons, permittivity and Born charges with their ground state (8 atoms, 200 k-points, further k-points of its own for the field's response): 2.5 min on 16 vCPUs (AMD EPYC).", "pydefect, finite-size charge corrections, 12 runs: 1 to 3 s each on 4 vCPUs, summing to 23 s.", "Its runs, timed or not, include those on the perfect crystal, and the semilocal search for the defect's structures."]}}